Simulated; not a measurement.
{"formula": "V7Ge", "space_group": "I4/mmm", "property": "electric field gradients and quadrupole couplings", "method": {"name": "r²SCAN", "program": "dft", "known_error": "In our tests on 74 crystals, none a known magnet or with a U, 83 quadrupole couplings lay typically 10% from the measured ones, but small ones can be far off, and in four salts with nearly degenerate d orbitals Fe's Mössbauer splittings were mostly 1.6 to 3 times too large."}, "notes": ["The gradients are for atoms at rest. Vzz is the tensor's principal value of largest size. A coupling is the size of eQVzz/h, for the isotope's tabulated quadrupole moment Q (Stone, IAEA, INDC(NDS)-0833, 2021). A site's number counts its element's sites in the structure's order."], "caution": "Some of these results are doubtful; see the notes after them.", "values": {"sites": {"V1": {"Vzz_1e21_V_per_m2": -6.83, "asymmetry": 0.08, "Vzz_axis": "along c", "isotope": "51V", "quadrupole_coupling_size_MHz": 8.59, "highest_NQR_line_MHz": 1.84}, "V2": {"Vzz_1e21_V_per_m2": 4.26, "asymmetry": 0.24, "Vzz_axis": "along c", "isotope": "51V", "quadrupole_coupling_size_MHz": 5.36, "highest_NQR_line_MHz": 1.14}, "V3": {"Vzz_1e21_V_per_m2": 1.97, "asymmetry": 0.95, "isotope": "51V", "quadrupole_coupling_size_MHz": 2.48, "highest_NQR_line_MHz": 0.48}, "Ge": {"Vzz_1e21_V_per_m2": 1.32, "asymmetry": 0.6, "isotope": "73Ge", "quadrupole_coupling_size_MHz": 6.25, "highest_NQR_line_MHz": 1.01}}}, "structure": {"cell": {"a": 4.239, "c": 12.024}, "sites": [["V", "2a", 0, 0, 0], ["V", "4e", 0, 0, 0.2492], ["V", "8g", 0, 0.5, 0.1307], ["Ge", "2b", 0, 0, 0.5]], "relaxed_in": "r²SCAN", "starting_structure": "a calculated one from the Alexandria database"}, "ground_state": {"method": "r²SCAN", "program": "dft", "energy_above_hull_meV_per_atom": 55, "magnetic_order": "antiferromagnetic"}, "notes_on_the_results": {"notes": ["By Löwdin's projections, V1's d orbitals hold 4.00 electrons, and dxy + dx²−y² − (dxz + dyz)/2 − dz² is −0.15, with z along the axis of Vzz; V2's d orbitals hold 4.02 electrons, and dxy + dx²−y² − (dxz + dyz)/2 − dz² is +0.06, with z along the axis of Vzz; V3's d orbitals hold 4.01 electrons, and dxy + dx²−y² − (dxz + dyz)/2 − dz² is +0.09, with z along the axis of Vzz. These counts move charge from anions to cations, so they compare only between sites with like neighbours, and to about 0.03 electron. A positive imbalance makes Vzz more positive, but uneven p orbitals, which aren't counted, often outweigh it.", "At Ge, a coarser mesh of k-points may change the gradient by up to a quarter, or by 0.04 × 10²¹ V/m² where it is small.", "The gradients are those of the magnetic state, whose order, uneven filling of the orbitals or slight distortion can give a site a gradient or an asymmetry that the structure's symmetry forbids. Where it makes a site's atoms differ, the largest is given. Vzz runs from ±1.84 to 1.97 at V3. An NQR line leaves out the hyperfine field of that order, which would split it.", "Where the asymmetry is near 1, Vzz's sign and axis say little.", "The remaining notes are on the crystal's structure and ground state.", "The crystal lies 55 meV per atom above another structure of this formula, one built by analogy with a form of V₆CrGe, in space group Pm-3.", "Only some starts reach its moments, and DFT often gives such a metal moments that the real one lacks, so this one's may not be real.", "In its magnetic order, a distortion strains the crystal by up to 0.6% and shifts atoms by up to 0.02 Å, which is averaged out in the structure that is given."]}, "run_times": {"this_property": ["r²SCAN single point with electric field gradients, 2 runs (16 atoms, spin-polarised): 76 s (480 k-points) and 2.7 min (972 k-points) on 16 vCPUs (AMD EPYC).", "r²SCAN single point (16 atoms, 480 k-points, spin-polarised): 96 s on 16 vCPUs (AMD EPYC).", "Together these used 89 vCPU-minutes."]}}